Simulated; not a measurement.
{"formula": "Cd3SeS2", "space_group": "Fdd2", "property": "spin–orbit splittings at the band edges", "method": {"name": "r²SCAN with spin–orbit coupling", "program": "dft", "known_error": "In our tests on 11 semiconductors with no atom heavier than tellurium, r²SCAN's split-off energies were typically 5% under the measured ones (in Carrier and Wei, arXiv:cond-mat/0403409), while its gaps are usually too narrow, and its spin splittings have had only one test against measurement (Sakano et al., arXiv:1205.3005)."}, "notes": ["The bands, and so the gap, were made self-consistent with spin–orbit coupling, with no atom moved.", "The remaining notes are on the crystal's structure and ground state.", "The gap in r²SCAN+rVV10 is typically 20 to 30% too narrow, by our tests."], "caution": "Some of these results are doubtful; see the notes after them.", "values": {"r²SCAN_gap_without_the_coupling_eV": 1.38, "r²SCAN_gap_with_the_coupling_eV": 1.33, "valence_top_at": "Γ", "conduction_bottom_at": "Γ", "valence_spin_splitting_meV": 0, "valence_spin_splitting_coefficient_α_eV_Å": "under 0.05", "conduction_spin_splitting_meV": 0, "conduction_spin_splitting_coefficient_α_eV_Å": "under 0.05"}, "structure": {"cell": {"a": 8.391, "b": 25.18, "c": 11.857}, "sites": [["Cd", "16b", 0.0003, 0.2462, 0], ["Cd", "16b", 0.007, 0.0815, 0.5045], ["Cd", "16b", 0.0073, 0.4174, 0.5066], ["Se", "16b", 0.0007, 0.3317, 0.1283], ["S", "8a", 0, 0, 0.1292], ["S", "8a", 0, 0, 0.6293], ["S", "16b", 0.0004, 0.1656, 0.1284]], "relaxed_in": "r²SCAN+rVV10", "starting_structure": "a calculated one from the Alexandria database"}, "ground_state": {"method": "r²SCAN+rVV10", "program": "dft", "energy_above_hull_meV_per_atom": 5, "magnetic_order": "none"}, "notes_on_the_results": {"notes": ["Without the coupling, the valence edge at Γ has three levels within 24 meV. With it, the second pair of levels there lies 16 meV lower than the first, and the third 170 meV lower. The closest fit to one threefold level has a split-off energy of 161 meV. That doesn't count as a value, since without the coupling another level lies only 219 meV beyond them, and may be among those pairs.", "Without the coupling, the conduction edge isn't a threefold level that lies clear of the other bands, so it gets no split-off energy.", "Spins at the valence edge: the band's two branches lie within 1 meV of each other. Near Γ they have no splitting that is linear in k, or one with a coefficient under 0.05 eV Å. The fit gives about 0.040, which is too small to be resolved here.", "Spins at the conduction edge: the band's two branches lie within 1 meV of each other. Near Γ they have no splitting that is linear in k, or one with a coefficient under 0.05 eV Å."]}, "run_times": {"this_property": ["r²SCAN single point (24 atoms, 25 k-points): 76 s on 4 vCPUs (AMD EPYC).", "r²SCAN single point (24 atoms, 75 k-points): 25 s on 16 vCPUs (AMD EPYC).", "r²SCAN single point with band energies (24 atoms, 25 k-points, bands at 33 k-points): 31 s on 16 vCPUs (AMD EPYC).", "r²SCAN single point with band energies (24 atoms, 25 k-points, bands at 4 k-points): 43 s on 4 vCPUs (AMD EPYC).", "r²SCAN+SOC single point with band energies (24 atoms, 25 k-points, with a search for the band edges over many further k-points): 5.2 min on 16 vCPUs (AMD EPYC).", "Together these used 1.8 vCPU-hours."]}}